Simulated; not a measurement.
{"formula": "La3AlO6", "space_group": "Cmc2_1", "property": "elastic stiffness", "method": {"name": "r²SCAN, from the stresses under strains of about 1% with the atoms relaxed, at 0 K", "program": "dft", "known_error": "In our tests of r²SCAN on semiconductors and insulators without moments, the bulk modulus was typically 6% from the measured one (167 crystals), and the shear modulus 4%, mostly too high (57)."}, "notes": ["The constants are the independent ones, in Voigt's notation, with x along a and y in the plane of a and b.", "The first three moduli are a polycrystal's, as Hill's means of Reuss's and Voigt's bounds, and they give the sound speeds and the Debye temperature. The hydrostatic bulk modulus is a single crystal's, in the limit of zero pressure. The minimum conductivity is Cahill's estimate of what vibrations alone would carry in the same solid fully disordered, at high temperature, and isn't the crystal's.", "An elastically stable crystal can still have unstable vibrations.", "The remaining notes are on the crystal's structure and ground state.", "The gap in r²SCAN is typically 20 to 30% too narrow, by our tests."], "values": {"bulk_modulus_GPa": 125, "shear_modulus_GPa": 49.1, "young_modulus_GPa": 130, "poisson_ratio": 0.33, "elastically_stable": true, "elastic_constants_GPa": {"C11": 195, "C12": 73.2, "C13": 91.5, "C22": 189, "C23": 93.4, "C33": 234, "C44": 51.3, "C55": 44.9, "C66": 34.9}, "density_g_per_cm3": 5.76, "hydrostatic_bulk_modulus_GPa": 124, "bulk_modulus_bounds_GPa": [124, 126], "shear_modulus_bounds_GPa": [48.0, 50.2], "universal_anisotropy_index": 0.25, "bulk_over_shear_modulus": 2.54, "young_moduli_along_x_y_z_GPa": [150, 143, 170], "linear_compressibilities_along_x_y_z_per_TPa": [3.09, 3.22, 1.78], "longitudinal_sound_speed_km_per_s": 5.75, "transverse_sound_speed_km_per_s": 2.92, "mean_sound_speed_km_per_s": 3.27, "debye_temperature_K": 390, "minimum_lattice_thermal_conductivity_W_per_m_K": 1.0}, "structure": {"cell": {"a": 9.367, "b": 11.782, "c": 5.637}, "sites": [["La", "4a", 0, 0.1062, 0], ["La", "8b", 0.1929, 0.3924, 0.0357], ["Al", "4a", 0, 0.307, 0.5763], ["O", "4a", 0, 0.2875, 0.2642], ["O", "4a", 0, 0.4487, 0.6876], ["O", "8b", 0.147, 0.2418, 0.726], ["O", "8b", 0.159, 0.0107, 0.2715]], "relaxed_in": "r²SCAN", "starting_structure": "a calculated one from the Materials Project"}, "ground_state": {"method": "r²SCAN", "program": "dft", "energy_above_hull_meV_per_atom": 23, "magnetic_order": "none"}, "run_times": {"this_property": ["r²SCAN relaxation in a fixed cell for the elastic constants, 7 runs (20 atoms, 54 k-points): from 11 s (3 steps) to 27 s (5 steps) on 16 vCPUs (AMD EPYC), summing to 2.4 min."]}}